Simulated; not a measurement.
{"formula": "Li3GaF6", "space_group": "C2/c", "property": "band gap", "method": {"name": "HSE06, without phonons or spin–orbit coupling, but for the values that name the coupling", "program": "dft"}, "values": {"band_gap_eV": 9.14, "gap_type": "direct", "valence_top_at": "Γ", "conduction_bottom_at": "Γ", "least_direct_gap_eV": 9.14, "band_gap_with_spin_orbit_eV": 9.14}, "structure": {"cell": {"a": 14.233, "b": 8.539, "c": 9.915, "beta": 95.56}, "sites": [["Li", "4e", 0, 0.1861, 0.25], ["Li", "8f", 0.0205, 0.3477, 0.5335], ["Li", "8f", 0.1418, 0.1498, 0.77], ["Li", "8f", 0.1688, 0.2949, 0.0506], ["Li", "8f", 0.2029, 0.1419, 0.4317], ["Ga", "4a", 0, 0, 0], ["Ga", "8f", 0.1612, 0.4969, 0.2936], ["F", "8f", 0.0727, 0.0048, 0.1671], ["F", "8f", 0.0735, 0.1642, 0.4338], ["F", "8f", 0.077, 0.1627, 0.938], ["F", "8f", 0.08, 0.4924, 0.9333], ["F", "8f", 0.0917, 0.3398, 0.1946], ["F", "8f", 0.0987, 0.3419, 0.6921], ["F", "8f", 0.2313, 0.3396, 0.8863], ["F", "8f", 0.2389, 0.3451, 0.3907], ["F", "8f", 0.2501, 0.0219, 0.8405]], "relaxed_in": "r²SCAN", "starting_structure": "a measured one from the Crystallography Open Database"}, "ground_state": {"method": "r²SCAN", "program": "dft", "energy_above_hull_meV_per_atom": 0, "band_gap_eV": 7.62, "magnetic_order": "none"}, "notes_on_the_results": {"notes": ["Spin–orbit coupling doesn't change the gap in r²SCAN on this structure, and so is taken not to change HSE06's."], "on_the_method": {"known_error": "In our tests on 19 halides to which it gave over 6 eV, HSE06 was 2 eV narrower than the measured gap on average."}}, "run_times": {"this_property": ["HSE06 single point with band energies (60 atoms, 15 k-points, bands at 5 k-points): 61 s on 16 vCPUs (Intel Xeon).", "r²SCAN+SOC single point with band energies (60 atoms, 18 k-points, with a search for the band edges over many further k-points): 48 s on 16 vCPUs (Intel Xeon).", "Together these used 29 vCPU-minutes.", "Of these, the runs added for a study of the band edges with spin–orbit coupling (methods run: r²SCAN+SOC) used 13 vCPU-minutes.", "A calculation may also rest on runs that weren't added for it."]}}